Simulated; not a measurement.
{"series": "Br atoms through sheets with a divacancy", "what_changes": "the sheet", "about": "These values are gathered from the members' own records, and the series may have further members that aren't given here. A pair of members is compared in the methods that have both. The methods disagree on it if two put it in opposite orders, each by more than any stated margin, and it's otherwise too close to tell if one is within that margin. Signs are counted likewise. A percentage is null where the mean size is within the margin. Agreement between methods doesn't show that they're right.", "quantities": [{"quantity": "the barrier for one neutral atom to pass through, from where it lands on the upper face (0 where it falls into the opening; a low one can hide a deep trap, as it leaves out the energy to get away), in eV", "methods_and_checks": ["Plane-wave PAW DFT in VASP 6.6.1, on a neutral, free-standing sheet. r²SCAN+rVV10 (in TaS₂ and NbS₂, rev-vdW-DF2) relaxed the minima and paths, which the learned potential PET-MAD-S 1.6 proposed, and the other functionals are single points at its structures. Energies are static, with no zero-point terms. This kind missed its only measured barrier: r²SCAN+rVV10 gives 4.2 eV for H through flat graphene, four times the 1.0 eV that one lab infers for it (Sun et al., arXiv:1912.09220), perhaps of another process. H's binding to graphene is within 3% of a value inferred from its lifetime on graphite, and Si's bond in graphene's vacancy within 4% of its imaged length. Six of seven observed sites or moments are right. The exception is H on h-BN, which is seen on B in a thin film, and here rests unbonded. Nothing is checked for the chalcogenides, or for a barrier at a defect. The search can miss a lower path or minimum. Two random cases that were searched again, harder and from another seed, gave the same within 1 meV, which is too few to say how often. The cell's size is still untested for atoms. The other functionals are at the main one's lattice constant, so part of their spread is strain. In graphene and h-BN, RPBE gains about 0.8 eV for each Å by which the sheet's bonds lengthen in all, which can be most of a low barrier, and rev-vdW-DF2 a third of that. "], "members": [{"member": "graphene", "note": "In r²SCAN+rVV10 the top lies 0.8 eV over the free atom, so a landed atom leaves the sheet more easily than it passes, unless leaving has as high a barrier, which wasn't calculated.", "r²SCAN+rVV10": 1.85, "HSE06+D3(BJ)": 1.74, "rev-vdW-DF2": 2.29, "RPBE+D3(0)": 2.71}, {"member": "monolayer h-BN", "note": "In r²SCAN+rVV10 the top lies 2.9 eV under the free atom, so the barrier and any rate are only those of moving between two bound sites, and not of getting free. In r²SCAN+rVV10 the opening holds the atom 3.2 eV more tightly than the perfect sheet's face does, so getting away costs more than passing.", "r²SCAN+rVV10": 0.84, "HSE06+D3(BJ)": 0.77, "rev-vdW-DF2": 0.72, "RPBE+D3(0)": 0.91}], "agreement": {"margin": 0.1, "all methods": {"on_each_member's_sign": {"agree": 2, "disagree": 0}, "on_each_pair's_order": {"agree": 1, "disagree": 0}}, "HSE06+D3(BJ) against r²SCAN+rVV10": {"on_each_member's_sign": {"agree": 2, "disagree": 0}, "on_each_pair's_order": {"agree": 1, "disagree": 0}, "mean_difference": -0.09, "mean_absolute_difference_as_percent_of_the_mean_size": 6.7, "mean_absolute_difference_in_changes_between_members_as_percent_of_their_mean_size": 4.0}, "rev-vdW-DF2 against r²SCAN+rVV10": {"on_each_member's_sign": {"agree": 2, "disagree": 0}, "on_each_pair's_order": {"agree": 1, "disagree": 0}, "mean_difference": 0.16, "mean_absolute_difference_as_percent_of_the_mean_size": 20.8, "mean_absolute_difference_in_changes_between_members_as_percent_of_their_mean_size": 55.4}, "RPBE+D3(0) against r²SCAN+rVV10": {"on_each_member's_sign": {"agree": 2, "disagree": 0}, "on_each_pair's_order": {"agree": 1, "disagree": 0}, "mean_difference": 0.465, "mean_absolute_difference_as_percent_of_the_mean_size": 34.6, "mean_absolute_difference_in_changes_between_members_as_percent_of_their_mean_size": 78.2}}}, {"quantity": "the atom's binding energy in the deepest minimum that was found at the opening with the sheet's atoms in their places, from the free atom (positive where it binds), in eV", "methods_and_checks": ["Plane-wave PAW DFT in VASP 6.6.1, on a neutral, free-standing sheet. r²SCAN+rVV10 (in TaS₂ and NbS₂, rev-vdW-DF2) relaxed the minima and paths, which the learned potential PET-MAD-S 1.6 proposed, and the other functionals are single points at its structures. Energies are static, with no zero-point terms. This kind missed its only measured barrier: r²SCAN+rVV10 gives 4.2 eV for H through flat graphene, four times the 1.0 eV that one lab infers for it (Sun et al., arXiv:1912.09220), perhaps of another process. H's binding to graphene is within 3% of a value inferred from its lifetime on graphite, and Si's bond in graphene's vacancy within 4% of its imaged length. Six of seven observed sites or moments are right. The exception is H on h-BN, which is seen on B in a thin film, and here rests unbonded. Nothing is checked for the chalcogenides, or for a barrier at a defect. The search can miss a lower path or minimum. Two random cases that were searched again, harder and from another seed, gave the same within 1 meV, which is too few to say how often. The cell's size is still untested for atoms. The other functionals are at the main one's lattice constant, so part of their spread is strain. In graphene and h-BN, RPBE gains about 0.8 eV for each Å by which the sheet's bonds lengthen in all, which can be most of a low barrier, and rev-vdW-DF2 a third of that. "], "members": [{"member": "graphene", "r²SCAN+rVV10": 1.04, "HSE06+D3(BJ)": 0.94, "rev-vdW-DF2": 1.16, "RPBE+D3(0)": 0.96}, {"member": "monolayer h-BN", "r²SCAN+rVV10": 3.75, "HSE06+D3(BJ)": 3.72, "rev-vdW-DF2": 3.28, "RPBE+D3(0)": 3.01}], "agreement": {"margin": 0.1, "all methods": {"on_each_member's_sign": {"agree": 2, "disagree": 0}, "on_each_pair's_order": {"agree": 1, "disagree": 0}}, "HSE06+D3(BJ) against r²SCAN+rVV10": {"on_each_member's_sign": {"agree": 2, "disagree": 0}, "on_each_pair's_order": {"agree": 1, "disagree": 0}, "mean_difference": -0.065, "mean_absolute_difference_as_percent_of_the_mean_size": 2.7, "mean_absolute_difference_in_changes_between_members_as_percent_of_their_mean_size": 2.6}, "rev-vdW-DF2 against r²SCAN+rVV10": {"on_each_member's_sign": {"agree": 2, "disagree": 0}, "on_each_pair's_order": {"agree": 1, "disagree": 0}, "mean_difference": -0.175, "mean_absolute_difference_as_percent_of_the_mean_size": 12.3, "mean_absolute_difference_in_changes_between_members_as_percent_of_their_mean_size": 21.8}, "RPBE+D3(0) against r²SCAN+rVV10": {"on_each_member's_sign": {"agree": 2, "disagree": 0}, "on_each_pair's_order": {"agree": 1, "disagree": 0}, "mean_difference": -0.41, "mean_absolute_difference_as_percent_of_the_mean_size": 17.1, "mean_absolute_difference_in_changes_between_members_as_percent_of_their_mean_size": 24.4}}}]}